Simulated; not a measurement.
{"formula": "Na2Cu5Si4O14", "space_group": "P-1", "property": "magnetic ground state among collinear orders", "method": {"name": "r²SCAN", "program": "dft", "known_error": "On insulators without a U in our tests, it told rightly whether a magnet has a net moment or is an antiferromagnet in 124 of 135, missed measured ordered moments by 0.4 μB on average, and gave an order to 9 of 22 that really have none."}, "notes": ["The moments are spins alone, and a site's is that within a sphere whose radius is about 0.4 of its atom's shortest bond.", "A label such as Cu1 counts that element's sites, in the structure's order."], "caution": "Some of these results are doubtful; see the notes after them.", "structure": {"cell": {"a": 5.785, "b": 7.798, "c": 8.003, "alpha": 63.71, "beta": 87.16, "gamma": 69.03}, "sites": [["Na", "2i", 0.2712, 0.8661, 0.4414], ["Cu", "1a", 0, 0, 0], ["Cu", "2i", 0.0832, 0.6071, 0.8197], ["Cu", "2i", 0.3114, 0.5673, 0.2728], ["Si", "2i", 0.1911, 0.2119, 0.5903], ["Si", "2i", 0.485, 0.7596, 0.8627], ["O", "2i", 0.0122, 0.7969, 0.2567], ["O", "2i", 0.0762, 0.1938, 0.4218], ["O", "2i", 0.2207, 0.362, 0.0543], ["O", "2i", 0.3012, 0.3907, 0.5274], ["O", "2i", 0.3051, 0.7788, 0.0218], ["O", "2i", 0.4068, 0.6387, 0.7647], ["O", "2i", 0.437, 0.9942, 0.7038]], "relaxed_in": "r²SCAN", "starting_structure": "a calculated one from the Materials Project"}, "values": {"magnetic_order": "antiferromagnetic", "kind_of_order_is_decided_in_this_method": true, "net_moment_μB_per_formula_unit": 0.0, "site_moments_μB": {"Cu1": [0.68, -0.68], "Cu2": [0.68, -0.68], "Cu3": [0.68, -0.68], "O2": [0.06, -0.06], "O4": [0.06, -0.06]}, "list_of_orders": [{"order": "the ground state's order (spins opposed in all of the Cu2–Cu2 pairs at 2.92 Å, all of the Cu1–Cu3 pairs at 2.97 Å, all of the Cu2–Cu3 pairs at 3.29 Å and none of the Cu3–Cu3 pairs at 3.84 Å)", "energy_meV_per_magnetic_atom": -12.1}, {"order": "spins opposed in none of the Cu2–Cu2 pairs at 2.92 Å, all of the Cu1–Cu3 pairs at 2.97 Å, all of the Cu2–Cu3 pairs at 3.29 Å and all of the Cu3–Cu3 pairs at 3.84 Å", "energy_meV_per_magnetic_atom": -11.4}, {"order": "spins opposed in all of the Cu2–Cu2 pairs at 2.92 Å, all of the Cu1–Cu3 pairs at 2.97 Å, all of the Cu2–Cu3 pairs at 3.29 Å and all of the Cu3–Cu3 pairs at 3.84 Å", "energy_meV_per_magnetic_atom": -11.3}, {"order": "parallel spins", "energy_meV_per_magnetic_atom": 0}]}, "ground_state": {"method": "r²SCAN", "program": "dft", "energy_above_hull_meV_per_atom": 29}, "notes_on_the_results": {"notes": ["By their coarse meshes of k-points, the list's energies can be several meV off.", "Spins are opposed in all of the Cu2–Cu2 pairs at 2.94 Å and in all of the Cu1–Cu3 pairs at 2.98 Å. The spins form alternating (011) layers, 0.9 to 1.7 Å apart.", "This is the lowest state found from 39 collinear starts. The list's distances and energies, per Cu, are from rougher runs with fewer k-points, on the structure relaxed from parallel spins. With the two compared states relaxed and with the full k-points, this state lies 13.9 meV per Cu below parallel spins. The list leaves out further states, from −11.2 up.", "Without a U, the gap in r²SCAN of a compound with moments on an open d shell can be several times too narrow."]}}